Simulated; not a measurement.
{"fragment": "SiH3SiHSiH3", "formula": "Si3H7", "covered_by": "Cl*, 14 in the cell, or 10.3 a nm²", "face": "C54-TiSi₂(111)", "about": "Part of a network of reactions for the thermal atomic layer deposition of TiSi2 on itself. The slab was cut from the crystal at rev-vdW-DF2's lattice (a = 4.805, b = 8.267, c = 8.541 Å), and is 6.9 Å thick, with its lowest 42% of atoms held and Si outermost. In rev-vdW-DF2 it had the lowest surface energy of 26 endings of 9 low-index faces that aren't polar, each in its smallest cell, at chemical potentials midway between those of the film's equilibria with its two neighbouring solids. In rev-vdW-DF2's tests of this slab with Cl, CO and an adatom, a finer k-mesh than the energies' moved an energy of adsorption by up to 0.01 eV (1.1%), a wider cell (where the site was the same) by 0.006 eV (0.5%), and more held layers by 0.04 eV (3.5%), where the percentages are of those energies' mean size. The film is taken to be this form of the crystal, though it may grow in another, or be amorphous.", "method": "Plane-wave PAW DFT in our DFT code. rev-vdW-DF2 made the structures and vibrations, from starts that learned potentials proposed, and r²SCAN+rVV10, optB88-vdW and RPBE are single points on those structures. optB88-vdW is close kin to rev-vdW-DF2, so their agreement shows little. RPBE has no dispersion, so it binds large fragments too weakly, to the slab and to each other. A star marks what is adsorbed. Energies are electronic, with no zero-point energy unless they say so. PET-MAD ran with D3 dispersion. The slab is Ti24Si48, with its lowest 30 atoms held, in a cell of 1.36 nm² by 25 Å, with a dipole correction. Its k-mesh is 2×2 shifted for structures and 3×3 for energies, which are extrapolated from a Gaussian smearing of 0.2 eV. Each energy had a search for lower electronic states. rev-vdW-DF2's also tested for a magnet, and the other methods have spin only where it found one. In a bond or a structure the slab's atoms are marked (s) and the layer's (l), and z is from the slab's highest atom under the layer alone. Atoms count as bonded within 1.22 times the sum of their covalent radii plus 0.1 Å, and hollows of different stacking aren't told apart. Wavenumbers are with the slab held still, so by the reduced mass the stretch of a bond to one of its atoms is too low, by up to about half where that atom is much the lighter. The layer is held still too, so the stretch of a heavy atom's bond to one of its light atoms can be several times too low. The layer's copies are spectators, and whatever the equation names is added to them. Every structure has that same count, which stay whole on the slab but are arranged anew, and its energy is taken against the layer alone, as its own search arranged it, which needn't be the lowest way. What is added can squeeze the spectators into the rest of a small cell, which can cost more than on a wide face at this coverage. Only a metal atom that is added, bare or in a complex, may bond to spectators, and not if one of its ligands is their like. Any other bond to one counts as another species, and so as another step. Whether such a layer would form, or last at a process's temperature, isn't tested here.", "the_layer_alone_in_rev-vdW-DF2": {"copies_by_their_bonds": {"Cl to 1 Si and 1 Ti": 6, "Cl to 1 Si": 6, "Cl to 1 Si and 2 Ti": 2}, "it_rebuilds_the_face": "It moves atoms of the slab by up to about 1.6 Å."}, "known_errors": ["Against 9 binding energies of H, O and small molecules on Ru, Rh and Ir, derived from measurements, the mean absolute error was 0.33 eV (29% of the mean size) in rev-vdW-DF2, 0.49 (43%) in r²SCAN+rVV10, 0.33 (29%) in optB88-vdW and 0.29 (25%) in RPBE. In rev-vdW-DF2, all of them were too strong. RPBE's error is mostly that of NH₃ and two alkanes, which it binds too weakly or not at all. In rev-vdW-DF2, 7 differences between them of over 0.2 eV (0.61 on average) were 25% off, and 100% had the right sign. So rev-vdW-DF2 missed our pass mark (0.2 eV and 25%, with differences under 50% off and 85% right in sign). Trends between faces are barely tested. No measured case had a halogen, a precursor or a large ligand, or was on Mo or a compound.", "That check is of clean faces. Among spectators only two values were checked, water's binding among O on Ru and CO's barrier to burning among O on Rh (with 0.44 of a layer, against the measured 0.5), and the mean absolute error was 0.18 eV (20% of the mean size) in rev-vdW-DF2, 0.33 (37%) in r²SCAN+rVV10, 0.18 (21%) in optB88-vdW and 0.27 (30%) in RPBE. These are too few for a pass.", "A lower arrangement may exist. A fragment that is no step's reactant has seldom had such a start.", "Of 161 random states and tops on covered faces, a search twice as long from another seed found one lower by over 0.1 eV for 29 (18%), by 1.12 eV at most, and only a higher one for 25. It found one for 1 of the 2 that had none.", "In 14 random cases with no spin in the narrower cells, VASP's r²SCAN+rVV10 gave the saddles' heights over their two ends within 0.008 eV of this program's on average (1.0% of their mean size), and 0.04 eV at worst."], "search": "The learned potential PET-MAD relaxed 68 starts, and then 32 changes to the lowest. Some were set aside, as a spectator rose out of contact with the slab (22 starts); one of the slab's atoms left its site (15 starts); it broke up (8 starts); it bonded to a spectator (3 starts). Another learned potential relaxed the lowest again. DFT relaxed 4 of the proposed structures.", "reaction": "3 SiH4(g) → SiH3SiHSiH3* + 2.5 H2(g)", "its_energy_eV": {"covered": {"rev-vdW-DF2": 0.24, "r²SCAN+rVV10": 0.43, "optB88-vdW": 0.07, "RPBE": 1.36, "range": "1.29 eV, 246% of their mean size (0.36 eV without RPBE)", "signs": "agree"}, "clean": {"rev-vdW-DF2": -0.74, "r²SCAN+rVV10": -0.67, "optB88-vdW": -0.7, "RPBE": 0.26}}, "rise_from_the_clean_face_eV": {"rev-vdW-DF2": 0.98, "r²SCAN+rVV10": 1.1, "optB88-vdW": 0.76, "RPBE": 1.1, "range": "0.34 eV, 35% of their mean size (0.34 eV without RPBE)", "signs": "agree"}, "in_rev-vdW-DF2": {"bonded": "Si to 1 Si", "bonded_on_the_clean_face": "Si to 1 Si and 1 Ti", "bonds_to_the_slab_Å": {"Si5–Si(s)": [2.41]}, "own_bonds_Å": {"Si1–H2": 1.5, "Si1–H3": 1.49, "Si1–H4": 1.49, "Si1–Si5": 2.36, "Si5–H6": 1.5, "Si5–Si7": 2.35, "Si7–H8": 1.49, "Si7–H9": 1.5, "Si7–H10": 1.49}, "bader_charge_e": 0.14, "bader_charges_e": {"Si1": 1.98, "Si5": 0.59, "Si7": 2.02}, "work_function_eV": {"the_layer_alone": 5.46, "with_it": 5.35}, "wavenumbers_cm-1": "48 60 69 110 117 130 183 208 213 405 416 428 490 501 541 647 682 826 847 905 914 916 926 2091 2132 2139 2159 2170 2178 2192", "to_the_nearest_spectators_Å": ["H10–Cl(l) 2.96", "H4–Cl(l) 3.06", "Si1–Cl(l) 3.38"], "structure_Å": "Si1 0.00 0.00 3.91; H2 -0.32 0.88 5.07; H3 0.47 -1.32 4.43; H4 -1.24 -0.18 3.09; Si5 1.68 1.14 2.69; H6 3.00 0.76 3.30; Si7 1.27 3.35 3.40; H8 -0.19 3.62 3.34; H9 1.69 3.33 4.83; H10 2.02 4.42 2.68; Si(s) 1.96 0.39 0.42; Cl(l) 4.62 5.34 1.61; Cl(l) -3.78 0.75 1.68; Cl(l) 0.40 -2.59 1.77"}, "doubts": ["Some of these results are doubtful; see the notes after them."], "notes_on_the_results": {"doubts": ["SiH3SiHSiH3*, with the layer, moves an atom of the slab by about 2.04 Å, so it doesn't simply lie on the face as that was cut.", "In rev-vdW-DF2 2 of 4 starts of SiH3SiHSiH3* didn't stay as they were. The lowest of those moved an atom of the surface by 2.3 Å, 0.16 eV below the given state, which may be short-lived."]}, "run_times": ["a search for a fragment's layers with the learned potential PET-MAD (96 atoms): 2,036 s on 16 vCPUs (AMD EPYC).", "anneals by molecular dynamics, and relaxations with a learned potential, and not DFT (86 atoms): 77 s on one shared H100.", "relaxations with a learned potential, and not DFT, 2 runs (86 to 96 atoms): 2 s each on one shared H100.", "rev-vdW-DF2 relaxation of a slab in our DFT code, 9 runs (86 to 96 atoms): 74 to 357 s each on 16 vCPUs (AMD EPYC, Intel Xeon).", "rev-vdW-DF2 single point on a slab in our DFT code, with a search for lower electronic states, 4 runs (86 to 96 atoms): 26 to 586 s each on 16 vCPUs (AMD EPYC, Intel Xeon).", "a search for a fragment's poses with the learned potential PET-MAD (82 atoms): 476 s on 16 vCPUs (AMD EPYC).", "a search for a fragment's poses among spectators with the learned potential PET-MAD (96 atoms): 955 s on 16 vCPUs (Intel Xeon).", "r²SCAN+rVV10 single point on a slab in our DFT code, with a search for lower electronic states, 2 runs (86 to 96 atoms): 192 to 593 s each on 16 vCPUs (AMD EPYC, Intel Xeon).", "optB88-vdW single point on a slab in our DFT code, with a search for lower electronic states, 2 runs (86 to 96 atoms): 60 to 93 s each on 16 vCPUs (AMD EPYC, Intel Xeon).", "RPBE single point on a slab in our DFT code, with a search for lower electronic states, 2 runs (86 to 96 atoms): 42 to 88 s each on 16 vCPUs (AMD EPYC, Intel Xeon).", "rev-vdW-DF2 force constants of an adsorbate by finite differences in our DFT code, 2 runs (96 atoms): 401 to 533 s each on 16 vCPUs (AMD EPYC)."]}